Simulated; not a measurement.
{"formula": "Co2PtSe4", "space_group": "Fd-3m", "property": "relaxed structure and formation energy", "method": {"name": "r²SCAN", "program": "dft", "known_error": "On compounds other than oxides and halides in our tests, it missed measured formation enthalpies by 0.06 eV per atom and volumes by 1.6% on average. Its competing phases and elements may have used any of our builds. Put on one zero, their energies agreed within 0.13 meV per atom in nine of ten, but about one magnetic run in fifty ended in another state."}, "notes": ["A learned potential took the relaxation's first steps, and DFT finished it. No distortion of lower symmetry was looked for, except any that an order of spins or orbitals brings, so the crystal may be unstable against one.", "The values with spin–orbit coupling rest on a further run, with no atom moved. All the others leave it out.", "The hull is built from a list of measured and predicted phases of these elements, in the same method. Most of those were relaxed by a learned potential and then loosely by DFT, which in a few left the potential's cell as it was.", "In our tests the cohesive energies of 22 transition metals missed by 0.4 eV per atom on average, and a compound carries its elements' errors in proportion.", "The states at the Fermi level are averaged over about 0.1 eV.", "The formation energy is relative to ferromagnetic fcc Co (lower in r²SCAN than its usual form), fcc Pt and trigonal Se."], "structure": {"origin_choice": 2, "cell": {"a": 10.036}, "sites": [["Co", "16c", 0, 0, 0], ["Pt", "8b", 0.375, 0.375, 0.375], ["Se", "32e", 0.2359, 0.2359, 0.2359]], "relaxed_in": "r²SCAN", "before_relaxation": {"source": "a guess, made by putting other elements into a known structure and scaling its cell", "space_group": "Fd-3m", "origin_choice": 2, "cell": {"a": 10.044}, "sites": [["Co", "16c", 0, 0, 0], ["Pt", "8b", 0.375, 0.375, 0.375], ["Se", "32e", 0.2348, 0.2348, 0.2348]]}}, "values": {"formation_energy_eV_per_atom": -0.309, "energy_above_hull_meV_per_atom": 61, "cohesive_energy_eV_per_atom": 3.92, "band_gap_eV": 0.0, "states_at_fermi_level_per_eV_per_atom": 0.43, "unenhanced_sommerfeld_coefficient_mJ_per_K2_per_mol_of_atoms": 1.01, "density_g_per_cm3": 8.26, "volume_Å3_per_atom": 18.05, "magnetic_order": "none", "formation_energy_with_spin_orbit_eV_per_atom": -0.301, "band_gap_with_spin_orbit_eV": 0.0, "states_at_fermi_level_with_spin_orbit_per_eV_per_atom": 0.42, "dimensions_of_bonding": 3, "is_polar": false, "nearest_neighbours_Å": {"Co–Se": 2.38, "Pt–Se": 2.42}, "neighbours": {"Co": "6 Se at 2.38 Å [CoSe₆ octahedron, angles 83 to 97°]", "Pt": "4 Se at 2.42 Å [PtSe₄ tetrahedron]", "Se": "3 Co at 2.38 Å and 1 Pt at 2.42 Å"}, "shortest_distances_of_other_pairs_Å": {"Co–Co": 3.55}, "lowest_mixture_of_other_formulas": [{"formula": "Co3Se4", "space_group": "Fd-3m", "share_of_atoms": 0.556, "formation_energy_eV_per_atom": -0.339, "structure_is_from": "the Materials Project"}, {"formula": "PtSe2", "space_group": "P-3m1", "share_of_atoms": 0.381, "formation_energy_eV_per_atom": -0.458, "structure_is_from": "the Materials Project"}, {"formula": "Co3Pt", "space_group": "P6_3/mmc", "share_of_atoms": 0.064, "formation_energy_eV_per_atom": -0.117, "structure_is_from": "the Materials Project"}], "energy_above_that_mixture_meV_per_atom": 61}, "notes_on_the_results": {"notes": ["Through its 6 Se, Co shares edges with 6 Co, and corners with 6 Pt. Through its 4 Se, Pt shares corners with 12 Co.", "Another structure of this formula, one built by analogy with a form of NiCo₂Se₄, in space group C2/m, lies 72 meV per atom above the crystal.", "No lower state came from starting with parallel or opposed spins."]}, "run_times": {"relaxation_and_ground_state": ["The learned potential PET-OMat, first guess at the structure, which DFT may not use (14 atoms): 12 s on 4 vCPUs (AMD EPYC).", "r²SCAN single point, 10 runs (14 atoms): from 14 s (5×5×5 k-mesh, light settings) to 49 s (5×5×5 k-mesh, spin-polarised, light settings) on 4 vCPUs (Intel Xeon), summing to 4.2 min.", "r²SCAN single point, 5 runs (spin-polarised, light settings): from 21 s to 41 s (both of those: 28 atoms, 64 k-points) on 16 vCPUs, summing to 2.7 min.", "r²SCAN relaxation (14 atoms, 6×6×6 k-mesh, 5 steps): 5 s on 16 vCPUs (AMD EPYC).", "r²SCAN single point with band energies (14 atoms, 6×6×6 k-mesh, bands at 45 k-points): 31 s on 4 vCPUs (Intel Xeon).", "r²SCAN single point with density of states (14 atoms, 4×4×4 k-mesh, 8×8×8 k-mesh for the density of states): 21 s on 4 vCPUs (Intel Xeon).", "r²SCAN+SOC single point with density of states (14 atoms, 4×4×4 k-mesh, 8×8×8 k-mesh for the density of states): 23 s on 16 vCPUs (Intel Xeon).", "Together these used 71 vCPU-minutes."]}}